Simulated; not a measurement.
{"formula": "Y5HfP6", "space_group": "C2/m", "property": "orbital make-up of the electronic states", "method": {"name": "r²SCAN, with Löwdin's projections of the states", "program": "our DFT code", "known_error": "In our tests on 61 crystals, our DFT code and VASP agreed within 0.05 eV on a centre and 1 point on a share nine times in ten, but another choice of orbitals often changes a share by 10 to 60% of itself, and typically moves a centre by 0.1 eV, or by 0.3 for an early metal's d and 0.7 for a metal's p."}, "notes": ["Our DFT code projects the states on free atoms' orbitals, made orthogonal by Löwdin's method, and our own script averages over energy, so counts and shares are approximate.", "A shell's centre is the mean energy of the middle 80% of its filled states, over all its element's atoms, and its marks are the means around their 10% and 90% points. Its count includes its share of the bonds, so a formally empty shell has one too.", "Energies are from the Fermi level, and states are counted down to −17 eV. A shell may have gaps between its marks, so its centre is a mean and needn't be a level. Weight in a distant band can pull a mark far out, and the centre too.", "Densities of states are of both spins, and are converged to about 5%, except beside narrow peaks and in dips. Those at the Fermi level are averaged over about 0.1 eV, so beside a steep edge they take in its tail.", "The rest of the states lies in shells that aren't named, such as most elements' outer s, or in no orbital, as between the atoms. Most metals' empty p shells aren't projected on, so their neighbours' counts and shares take in part of that weight.", "The d shell of Y is wide enough to take in part of the neighbours' states, so its weight in the filled states and at the Fermi level can be too high.", "These states are calculated without spin–orbit coupling, which would split Hf 5d."], "values": {"filled_shells": {"Y 4d": {"electrons_per_atom": 2.0, "centre_eV": null, "lower_mark_eV": null, "upper_mark_eV": -1.5}, "Hf 5d": {"electrons_per_atom": 2.8, "centre_eV": null, "lower_mark_eV": null, "upper_mark_eV": -1.7}, "P 3p": {"electrons_per_atom": 4.0, "centre_eV": -3.01, "lower_mark_eV": -4.4, "upper_mark_eV": -1.8}}, "states_at_the_fermi_level_per_eV_per_atom": 0.16, "mean_states_per_eV_per_atom_in_ranges_from_the_fermi_level": {"−1.5 to 0 eV": 0.12, "−0.3 to 0 eV": 0.14, "0 to 0.3 eV": 0.19, "0 to 1.5 eV": 0.32}, "shares_at_the_fermi_level_percent": {"Y 4d": 58, "P 3p": 20, "Hf 5d": 17, "the rest": 5}, "states_at_the_fermi_level_per_eV_per_atom_of_its_element": {"Y 4d": 0.22, "Hf 5d": 0.33, "P 3p": 0.064}}, "structure": {"cell": {"a": 6.852, "b": 11.86, "c": 6.852, "beta": 109.52}, "sites": [["Y", "2a", 0, 0, 0], ["Y", "4g", 0, 0.3309, 0], ["Y", "4h", 0, 0.166, 0.5], ["Hf", "2d", 0, 0.5, 0.5], ["P", "4i", 0.2604, 0, 0.7433], ["P", "8j", 0.2412, 0.3393, 0.742]], "relaxed_in": "r²SCAN", "starting_structure": "a calculated one from the Alexandria database"}, "ground_state": {"method": "r²SCAN", "program": "our DFT code", "energy_above_hull_meV_per_atom": 2, "magnetic_order": "none"}, "notes_on_the_results": {"notes": ["Part of Y 4d lies far down, among the s bands, which pull its lower mark down to −9.6 eV, and can pull its centre too, which comes out at −3.52 eV, so neither is given as a value.", "Part of Hf 5d lies far down, among the s bands, which pull its lower mark down to −8.8 eV, and can pull its centre too, which comes out at −3.58 eV, so neither is given as a value.", "Within 1.5 eV of the Fermi level the density of states, per eV and atom and averaged over about 0.1 eV, is highest (0.52) at the upper end of that range. Within 1.5 eV of the Fermi level it is lowest (0.085) at −0.85 eV."]}, "run_times": {"this_property": ["Our DFT code, r²SCAN single point with density of states (12 atoms, 6×6×6 k-mesh, 1,440-point k-mesh for the density of states): 38 s on 16 vCPUs (AMD EPYC)."]}}